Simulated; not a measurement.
{"formula": "Rb2Al2Si3O10", "space_group": "Fdd2", "property": "Bader charges", "method": {"name": "r²SCAN, with Bader's analysis of the density", "program": "our DFT code", "known_error": "In our tests on over 100 crystals, our DFT code's and VASP's mean charges of an element differed by 0.01 e in the median, and by about 0.3 e at most, in perchlorates, where our DFT code's match a calculation with all the electrons."}, "notes": ["A Bader charge is not an oxidation state: in a salt it's usually smaller, and in an alloy it also counts how the atoms share the space.", "Our own script averages the atoms' charges, and gives any maximum of the density on a bond between two like atoms of a non-metal or metalloid to those atoms.", "The remaining notes are on the crystal's structure and ground state.", "The gap in r²SCAN is typically 20 to 30% too narrow, by our tests."], "values": {"mean_charges_e": {"Rb": 0.9, "Al": 2.58, "Si": 3.33, "O": -1.7}, "mean_basin_volumes_Å3": {"Rb": 28.2, "Al": 3.5, "Si": 2.7, "O": 18.3}}, "structure": {"cell": {"a": 17.266, "b": 18.605, "c": 6.522}, "sites": [["Rb", "16b", 0.0464, 0.187, 0], ["Al", "16b", 0.04, 0.0933, 0.4887], ["Si", "8a", 0, 0, 0.8714], ["Si", "16b", 0.1022, 0.4668, 0.7471], ["O", "16b", 0.0452, 0.0595, 0.7384], ["O", "16b", 0.0548, 0.4175, 0.9058], ["O", "16b", 0.0599, 0.1861, 0.4813], ["O", "16b", 0.0633, 0.459, 0.5171], ["O", "16b", 0.1033, 0.0501, 0.317]], "relaxed_in": "r²SCAN", "starting_structure": "a calculated one from the Materials Project"}, "ground_state": {"method": "r²SCAN", "program": "our DFT code", "energy_above_hull_meV_per_atom": 14, "magnetic_order": "none"}, "notes_on_the_results": {"notes": ["The basins leave out 3% of the cell, where the density is under 0.001 electrons per bohr³."]}, "run_times": {"this_property": ["Our DFT code, r²SCAN single point with Bader charges (34 atoms, 81 k-points): 23 s on 16 vCPUs (AMD EPYC)."]}}